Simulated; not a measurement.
{"formula": "MnAu2Zn8", "space_group": "Immm", "property": "magnetic ground state among collinear orders", "method": {"name": "r²SCAN", "program": "dft", "known_error": "On metals of V to Ni other than oxides and halides in our tests, it told rightly whether a magnet has a net moment or is an antiferromagnet in 82 of 96, made strong magnets' net moments 14% too large on average, and gave moments to 13 of 22 that have no magnetic order. Its competing phases and elements may have used any of our builds. Put on one zero, their energies agreed within 0.13 meV per atom in nine of ten, but about one magnetic run in fifty ended in another state."}, "notes": ["The moments are spins alone, and a site's is that within a sphere whose radius is about 0.4 of its atom's shortest bond.", "A label such as Zn2 counts that element's sites, in the structure's order.", "The values with spin–orbit coupling rest on a further run, with no atom moved and the spins started along c. All the others leave it out.", "Moments that are too large can reverse the polarisation's sign, as they do in iron.", "In our tests r²SCAN made most magnetic metals' net moments too large, a few by over half. A weak moment can be several times too large, and even a large one may not be real."], "caution": "Some of these results are doubtful; see the notes after them.", "values": {"magnetic_order": "ferromagnetic", "kind_of_order_is_decided_in_this_method": true, "net_moment_μB_per_formula_unit": 3.35, "magnetisation_T": 0.24, "site_moments_μB": {"Mn": 3.6, "Zn2": -0.03}, "spin_polarisation_at_fermi_level_percent": -14, "with_spin_orbit": {"sizes_of_spin_moments_μB": {"Mn": 3.61}, "net_spin_moment_μB_per_formula_unit": 3.43}, "without_it_on_the_same_k_points": {"sizes_of_spin_moments_μB": {"Mn": 3.61}, "net_spin_moment_μB_per_formula_unit": 3.46}, "list_of_orders": [{"order": "parallel spins", "energy_meV_per_magnetic_atom": 0}, {"order": "spins opposed in none of the Mn–Mn pairs at 4.28 Å, half at 6.84 Å and all at 7.14 Å", "energy_meV_per_magnetic_atom": 12.9}, {"order": "spins opposed in none of the Mn–Mn pairs at 4.28 Å, 1/4 at 6.84 Å and half at 7.14 Å", "energy_meV_per_magnetic_atom": 18.2}, {"order": "spins opposed in none of the Mn–Mn pairs at 4.28 Å, all at 6.84 Å and none at 7.14 Å", "energy_meV_per_magnetic_atom": 74}, {"order": "spins opposed in all of the Mn–Mn pairs at 4.28 Å, half at 6.84 Å and none at 7.14 Å", "energy_meV_per_magnetic_atom": 105}]}, "structure": {"cell": {"a": 4.267, "b": 7.128, "c": 10.911}, "sites": [["Mn", "2a", 0, 0, 0], ["Au", "4i", 0, 0, 0.2898], ["Zn", "4h", 0, 0.2052, 0.5], ["Zn", "4j", 0.5, 0, 0.1472], ["Zn", "8l", 0, 0.301, 0.137]], "relaxed_in": "r²SCAN", "starting_structure": "a calculated one from the Alexandria database"}, "ground_state": {"method": "r²SCAN", "program": "dft", "energy_above_hull_meV_per_atom": 27}, "notes_on_the_results": {"notes": ["By their coarse meshes of k-points, the list's energies can be several meV off.", "The polarisation is averaged over about 0.1 eV, and is negative since it favours the minority spin.", "This is the lowest state found from six collinear starts. The list's distances and energies, per Mn, are from rougher runs with fewer k-points, on the structure relaxed from parallel spins. With the two compared states relaxed and with the full k-points, the best other state lies 13.9 meV per Mn higher. The list leaves out further states, from +112 up."]}}